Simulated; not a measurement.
{"formula": "InGa3N4", "space_group": "P-43m", "property": "point defect", "of": {"defect": "Mg on In's site"}, "method": {"name": "DD-RSH-CAM supercell at one k-point, with the atoms held where r²SCAN left them after a search in PBEsol, and corrected for its size", "program": "VASP 6.6.1, with our DFT code for the band gap and the permittivities, and pydefect 0.10.1 for the correction", "known_error": "Four deep acceptors' levels were 0.4 to 1.2 eV deeper than measured."}, "notes": ["Charges from +1 to −1 were calculated, in a supercell of 72 atoms whose images lie 10.3 Å apart. There, at one mean-value k-point, away from Γ, VASP relaxed ten defect structures with PBEsol, and then, with r²SCAN, the best at each charge that the defect held. A relaxation stops, often at its first step in the second functional, once it is predicted to gain under 4 meV more in the first or 8 meV in the second, and that gain is counted. One that runs out of steps may have up to 50 meV left. The size correction (after Kumagai and Oba) uses a static permittivity of 11.0.", "Only the nearest neighbours are listed, so longer bonds may be left out.", "The remaining notes are on the crystal's structure and ground state.", "The gap in r²SCAN is typically 20 to 30% too narrow, by our tests."], "values": {"host_band_gap_eV": 2.39, "stable_charges": [0, -1], "further_charges_may_be_stable": true, "transition_levels": [{"charges": "0/-1", "above_valence_band_eV": 0.65, "below_conduction_band_eV": 1.74}]}, "structure": {"cell": {"a": 4.623}, "sites": [["In", "1a", 0, 0, 0], ["Ga", "3c", 0, 0.5, 0.5], ["N", "4e", 0.2645, 0.2645, 0.2645]], "relaxed_in": "r²SCAN", "starting_structure": "a calculated one from the Alexandria database"}, "ground_state": {"method": "r²SCAN", "program": "our DFT code", "energy_above_hull_meV_per_atom": 55, "magnetic_order": "none"}, "notes_on_the_results": {"notes": ["VASP then ran DD-RSH-CAM on two of the defect's structures and on the perfect cell, with the atoms held. Those are the states that were stable in r²SCAN or might become so, and the hybrid hasn't tested any other charge. The valence-band top is the perfect cell's highest level, moved by r²SCAN's step from its k-point to the true top, and the gap of 2.4 eV is DD-RSH-CAM's by our DFT code. DD-RSH-CAM's share of exact exchange falls from 100% at short range to 16% at long range, which is the inverse of the crystal's electronic permittivity, and is half way between at 0.3 Å.", "As the Fermi level rises through the gap, the defect's charge goes from 0 to −1. (0/−1) lies 0.65 eV above the valence-band top and 1.74 eV below the conduction-band bottom. No positive state was found to be stable in the gap (but no starting structure put a second hole into the first one's distortion).", "Counting from the valence-band top, the study from r²SCAN's energies, in HSE06's gap of 2.1 eV, has (0/−1) at 0.46 eV. That puts (0/−1) 1.68 eV below HSE06's conduction-band bottom. That study's energy at a charge of 0 isn't plain r²SCAN's, whose self-interaction tends to spread a carrier. The trapped hole's energy is taken from its orbital, as calculated in the same structure without that carrier.", "At a charge of −1, it has 4 N at 2.04 Å, where In had 4 N at 2.12 Å. At a charge of 0, with one unpaired electron and 60% of the atoms' spin on one N, it has 4 N at 2.01 to 2.23 Å, where In had 4 N at 2.12 Å.", "With self-interaction taken out, the study in r²SCAN traps a hole 0.46 eV from the valence-band top, at a charge of 0. Methods can differ by half an eV or more on such a carrier, even on one structure."]}, "run_times": {"this_property": ["Our DFT code, r²SCAN DFPT permittivity and Born charges with their ground state (8 atoms, 256 k-points, further k-points of its own for the field's response): 35 s on 4 vCPUs (AMD EPYC).", "Our DFT code, RPA@r²SCAN dielectric matrix at one q-point with its ground state (8 atoms, 4 k-points, 887 empty bands, 150 eV screening cutoff): 12 s on 4 vCPUs (Intel Xeon).", "Our DFT code, DD-RSH-CAM single point (8 atoms, 128 k-points): 10 s on 16 vCPUs (AMD EPYC).", "Our DFT code, r²SCAN single point (8 atoms, 5×5×5 k-mesh): 5 s on 4 vCPUs (Intel Xeon Platinum 8375C).", "Our DFT code, HSE06 single point (8 atoms, 128 k-points): 11 s on 16 vCPUs (AMD EPYC).", "Our DFT code, r²SCAN single point with band energies (8 atoms, 256 k-points, bands at 4 k-points): 3 s on 4 vCPUs (Intel Xeon 6975P-C).", "Our DFT code, r²SCAN DFPT Γ-point phonons, permittivity and Born charges with their ground state (8 atoms, 256 k-points, further k-points of its own for the field's response): 55 s on 4 vCPUs (Intel Xeon 6975P-C).", "pydefect, finite-size charge corrections, 13 runs: 1 to 2 s each on 4 vCPUs (AMD EPYC), summing to 25 s.", "Its runs, timed or not, include those on the perfect crystal, and the semilocal search for the defect's structures."]}}